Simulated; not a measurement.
{"formula": "Ba4GaTaO8", "space_group": "Cmmm", "property": "dielectric response", "method": {"name": "r²SCAN perturbation theory, at 0 K", "program": "dft", "known_error": "In our tests against measurements, in r²SCAN, electronic permittivities under 5, in transition metals' compounds, were typically 10% off (4 crystals), and static ones from 20 to 40 were 16% off (20, mostly measured at room temperature)."}, "notes": ["The indices and the reflectance, at normal incidence, hold well below the gap and above the vibrations, and the polarisability is by Clausius and Mossotti's relation. A single permittivity is a mean over directions, and the single index and the reflectance follow from the mean electronic permittivity. The principal indices are listed lowest first, and the birefringence is their spread.", "Tensors have x along a and y in the plane of a and b, and a Born tensor is that of the atom at its site's listed position, with a row for each direction of the field. An element's sites are numbered in the structure's order.", "The listed frequencies are harmonic, at Γ and transverse, with each degenerate set given once. Stability away from Γ wasn't calculated.", "The values leave out spin–orbit coupling.", "The remaining notes are on the crystal's structure and ground state.", "In a wide-gap oxide of Ti, V, Nb, Ta, Mo or W, the gap in r²SCAN is typically 0 to 15% below the measured edge of absorption, by our tests."], "values": {"static_permittivity": 25.1, "electronic_permittivity": 4.15, "ionic_permittivity": 20.9, "refractive_index": 2.04, "principal_refractive_indices": [2.031, 2.038, 2.042], "birefringence": 0.011, "reflectance_below_the_gap": 0.117, "electronic_polarisability_Å3_per_formula_unit": 26.8, "static_permittivity_tensor": [[30.5, 0, 0], [0, 15.0, 0], [0, 0, 29.8]], "electronic_permittivity_tensor": [[4.17, 0, 0], [0, 4.13, 0], [0, 0, 4.15]], "born_charges_e": [{"site": "Ba1", "mean": 2.7, "tensor": [[2.51, 0, 0], [0, 2.82, 0], [0, 0, 2.76]]}, {"site": "Ba2", "mean": 2.74, "tensor": [[2.79, 0, 0], [0, 2.89, 0], [0, 0, 2.53]]}, {"site": "Ga", "mean": 3.77, "tensor": [[4.07, 0, 0], [0, 3.14, 0], [0, 0, 4.11]]}, {"site": "Ta", "mean": 6.19, "tensor": [[6.46, 0, 0], [0, 5.76, 0], [0, 0, 6.34]]}, {"site": "O1", "mean": -2.47, "tensor": [[-2.38, 0, 0], [0, -2.68, 0], [0, 0, -2.37]]}, {"site": "O2", "mean": -2.6, "tensor": [[-1.98, 0, 0], [0, -3.82, 0], [0, 0, -2.0]]}, {"site": "O3", "mean": -2.67, "tensor": [[-3.1, 0, -1.03], [0, -1.83, 0], [-1.03, 0, -3.07]]}], "infrared_active_frequencies_cm-1": [84, 104, 107, 136, 138, 155, 172, 176, 205, 211, 215, 259, 264, 314, 322, 359, 445, 481, 541, 542], "permittivity_that_each_adds": [0.66, 0.83, 0.01, 1.07, 1.02, 1.4, 4.15, 4.22, 0.29, 2.1, 1.58, 0.47, 0.59, 0.18, 0.13, 1.74, 0.02, 0.15, 0.17, 0.17], "other_optical_frequencies_cm-1": [89, 93, 111, 118, 127, 153, 155, 184, 186, 262, 263, 316, 393, 399, 399, 450, 529, 558, 761], "highest_polar_longitudinal_frequency_cm-1": 621}, "structure": {"cell": {"a": 5.76, "b": 13.257, "c": 5.75}, "sites": [["Ba", "4i", 0, 0.3527, 0], ["Ba", "4j", 0, 0.144, 0.5], ["Ga", "2a", 0, 0, 0], ["Ta", "2c", 0.5, 0, 0.5], ["O", "4i", 0, 0.1483, 0], ["O", "4j", 0, 0.348, 0.5], ["O", "8o", 0.2559, 0, 0.2557]], "relaxed_in": "r²SCAN", "starting_structure": "a calculated one, made by putting other elements into a structure from the Materials Project or the Crystallography Open Database and relaxing it with the learned potential PET-OMat"}, "ground_state": {"method": "r²SCAN", "program": "dft", "energy_above_hull_meV_per_atom": 0, "magnetic_order": "none"}, "notes_on_the_results": {"notes": ["Of the 20.9 that the ions add to the mean permittivity, 4.22 comes from the vibration at 176 cm⁻¹ (kinetic energy 56% Ga and 39% O), 4.15 from that at 172 cm⁻¹ (50% Ga and 42% O) and 2.10 from that at 211 cm⁻¹ (71% O and 26% Ta). The lowest vibration that adds 0.1 or more is at 84 cm⁻¹ (83% Ba and 12% Ta), and adds 0.66. The polar vibrations' mean frequency, weighted by what each adds and taken over inverse squares, is 168 cm⁻¹.", "The lowest optical vibration's kinetic energy is 83% Ba and 12% Ta, and the highest one's 100% O.", "The structure's symmetry forbids piezoelectricity."]}, "run_times": {"this_property": ["r²SCAN DFPT Γ-point phonons, permittivity and Born charges with their ground state (14 atoms, 48 k-points, further k-points of its own for the field's response): 32 s on 16 vCPUs (AMD EPYC)."]}}